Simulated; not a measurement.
{"formula": "Ca2Ru5B4", "space_group": "Fmmm", "property": "orbital make-up of the electronic states", "method": {"name": "r²SCAN, with Löwdin's projections of the states", "program": "our DFT code", "known_error": "In our tests on 61 crystals, our DFT code and VASP agreed within 0.05 eV on a centre and 1 point on a share nine times in ten, but another choice of orbitals often changes a share by 10 to 60% of itself, and typically moves a centre by 0.1 eV, or by 0.3 for an early metal's d and 0.7 for a metal's p."}, "notes": ["Our DFT code projects the states on free atoms' orbitals, made orthogonal by Löwdin's method, and our own script averages over energy, so counts and shares are approximate.", "A shell's centre is the mean energy of the middle 80% of its filled states, over all its element's atoms, and its marks are the means around their 10% and 90% points. Its count includes its share of the bonds, so a formally empty shell has one too.", "Energies are from the Fermi level, and states are counted down to −12 eV, or −17 for B 2p. A shell may have gaps between its marks, so its centre is a mean and needn't be a level. Weight in a distant band can pull a mark far out, and the centre too.", "Densities of states are of both spins, and are converged to about 5%, except beside narrow peaks and in dips. Those at the Fermi level are averaged over about 0.1 eV, so beside a steep edge they take in its tail.", "The rest of the states lies in shells that aren't named, such as most elements' outer s, or in no orbital, as between the atoms. Most metals' empty p shells aren't projected on, so their neighbours' counts and shares take in part of that weight.", "The empty d shell of Ca is projected on for the shares, and not for the counts.", "The d shell of Ca is wide enough to take in part of the neighbours' states, so its weight at the Fermi level can be too high.", "The remaining notes are on the crystal's structure and ground state.", "r²SCAN can give a metal moments that are too large, or that the real one lacks, and can choose the wrong order."], "caution": "The crystal's structure or ground state is in some doubt; see the notes after the results.", "values": {"filled_shells": {"Ru 4d": {"electrons_per_atom": 7.3, "centre_eV": -2.61, "lower_mark_eV": -5.7, "upper_mark_eV": -0.5}, "B 2p": {"electrons_per_atom": 2.4, "centre_eV": -3.51, "lower_mark_eV": -5.5, "upper_mark_eV": -1.3}}, "states_at_the_fermi_level_per_eV_per_atom": 0.53, "mean_states_per_eV_per_atom_in_ranges_from_the_fermi_level": {"−1.5 to 0 eV": 0.85, "−0.3 to 0 eV": 0.63, "0 to 0.3 eV": 0.46, "0 to 1.5 eV": 0.37}, "shares_at_the_fermi_level_percent": {"Ru 4d": 77, "B 2p": 12, "Ca 3d": 6, "the rest": 6}, "states_at_the_fermi_level_per_eV_per_atom_of_its_element": {"Ca 3d": 0.16, "Ru 4d": 0.89, "B 2p": 0.17}}, "structure": {"cell": {"a": 5.452, "b": 9.917, "c": 11.237}, "sites": [["Ca", "8i", 0, 0, 0.3547], ["Ru", "4a", 0, 0, 0], ["Ru", "8e", 0.25, 0.25, 0], ["Ru", "8f", 0.25, 0.25, 0.25], ["B", "16m", 0, 0.1607, 0.1331]], "relaxed_in": "r²SCAN", "starting_structure": "a calculated one, made by putting other elements into a structure from the Materials Project or the Crystallography Open Database and relaxing it with the learned potential PET-OMat"}, "ground_state": {"method": "r²SCAN", "program": "our DFT code", "energy_above_hull_meV_per_atom": 34, "magnetic_order": "antiferromagnetic"}, "notes_on_the_results": {"notes": ["Within 1.5 eV of the Fermi level the density of states, per eV and atom and averaged over about 0.1 eV, is highest (0.99) at −0.45 eV. Within 1.5 eV of the Fermi level it is lowest (0.10) at +1.30 eV.", "The remaining notes are on the crystal's structure and ground state.", "The ground state leaves out spin–orbit coupling, which is strong on Ru, and can change or remove the moments, and with them the order and any gap."]}, "run_times": {"this_property": ["Our DFT code, r²SCAN single point with density of states, 2 runs (22 atoms, 175 k-points, 972-point k-mesh for the density of states, spin-polarised): 87 to 88 s each on 16 vCPUs (AMD EPYC).", "Of these, the runs added for the analysis of the shells (methods run: r²SCAN) used 23 vCPU-minutes.", "Of these, the runs added for the analysis of the Fermi level (methods run: r²SCAN) used 23 vCPU-minutes.", "A calculation may also rest on runs that weren't added for it."]}}